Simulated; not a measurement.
{"material": "amorphous SiO₂/largely crystalline HfO₂ with an oxide layer of 50% Ho and 50% Tl", "family": "dipole layers between amorphous silica and largely crystalline hafnia", "design": {"dopant": "Ho", "codopant": "Tl", "share": 50}, "added_cations_1e14_per_cm2": {"Ho": 3.63, "Tl": 3.63}, "method": "Learned potentials made this structure. NEP89 quenched the two films, and PET-MAD relaxed them, and then, with every mass set to 25 u, melted the middle of the stack at 5000 K, held it at 3200 K for 4.5 ps, cooled it to 1400 K in 9 ps and then to 100 K, and relaxed it. r²SCAN in our DFT code at 500 eV (PAW, Γ point, dipole correction) then relaxed it for up to 12 steps, towards 0.12 eV/Å. Atoms tagged 0 stayed where the potentials put them, and those tagged 2 moved as one body. The undoped stacks' and crystalline oxides' values were calculated beforehand in our DFT code, with the same PAW files. A threshold shift is the vacuum step of a blank, which is the same stack with a layer of HfO₂, less this stack's. The learned potential is poor for open 4f shells, so it melted Y in place of Ho, and only the DFT relaxation tells the two apart. There Ho is trivalent, with its 4f electrons held in the core, so their levels are left out of the gap.", "check_against_measurements": "This method missed its check: for six elements, differences between mean shifts were 0.32 V off, where 0.25 was allowed and predicting no change gives 0.44. That supports a large change's direction, and not its size. The other quantities are unchecked. No measured shift was compared for Ho. No measured shift was compared for Tl.", "limits": "There is no silicon channel, gate metal or fixed charge, and the layer was put at the interface by hand. The potentials have no explicit long-range electrostatics. PET-MAD's energies favour large dipoles more than r²SCAN's do, so it probably exaggerates differences between layers. The slab's free faces can set its gap. The melt's height is fixed by an assumed volume for each oxide, which the added thickness mostly repeats.", "note": "This is one small glass. Its step scatters from glass to glass by 0.6 to 1.2 V, depending on the layer, so only the mean of many is a prediction. A state's shares are as our DFT code divides it among the atoms, and another division would give other shares.", "caution": "Some of these results are doubtful; see the notes after them.", "zero_of_the_shifts": "The blank only adds HfO₂ to HfO₂, which should shift nothing, yet its vacuum step lies 0.26 ± 0.05 V from that of the stack with no layer, for an unknown cause. So the zero of these shifts is unsure by about that much, and those from the blank were mostly more negative than the measured ones.", "threshold_shift_of_all_cells_V": {"mean": -0.807, "standard_error": 0.076, "cells": 126, "mean_from_the_stack_with_no_layer": -0.536}, "r2SCAN": {"vacuum_step_hafnia_less_silica_eV": -0.111, "slab_gap_eV": 3.345, "highest_filled_state_shares": {"Si": 0.0, "O": 0.53, "Hf": 0.03, "Ho": 0.02, "Tl": 0.42}, "lowest_empty_state_shares": {"Si": 0.32, "O": 0.55, "Hf": 0.0, "Ho": 0.01, "Tl": 0.13}, "threshold_shift_V": -0.51, "largest_force_left_eV_per_angstrom": 0.071, "dopants": {"Ho": {"effective_coordination_number": 4.24, "oxygen_bond_angstrom": 2.189, "share_of_its_oxygens_on_Si": 0.54, "share_of_its_oxygens_on_Hf": 0.54}, "Tl": {"effective_coordination_number": 4.16, "oxygen_bond_angstrom": 2.615, "share_of_its_oxygens_on_Si": 0.67, "share_of_its_oxygens_on_Hf": 0.39}}, "Si_O_Si_bridges": 42, "oxygens_on_one_Si": 12, "O_O_bonds": 0}, "structure_from_the_learned_potentials": {"cell_angstrom": [10.5, 10.5, 30.0], "elements": "Si O O Si Si O O O O Si O O O Si O Si O Si O O O O Si O Si Si Si Si O O Si O O O Si Si Si Si O O O O Si O O O Si O O O O O O O O Si O O O O O O O O O Si O Si O Si O Si O O O Hf O O Hf O Hf Hf Hf O O Hf Hf O Hf O O O Hf O Hf O O O O O Hf Hf O O Hf O Hf O O O O O O Hf Hf O O Hf O O O O O Hf O Hf O O O Hf O Hf O O O Hf Hf O O Hf O O O O O O Ho Ho Tl O O Tl O O O Tl O Ho Tl Ho", "tags": "0111101011101010110111000111001100110100100001010011111111011110001000012122112121212112222112111121222122111121111221221211222222122112121121211111111111111111", "positions_angstrom": [[6.169, 8.598, 8.879], [0.744, 10.454, 12.028], [9.885, 3.198, 10.112], [9.796, 10.012, 11.439], [0.669, 5.509, 15.446], [3.147, 6.063, 7.12], [3.981, 3.47, 15.865], [7.966, 6.501, 6.377], [5.577, 8.068, 10.309], [8.168, 3.541, 13.444], [1.24, 1.478, 14.226], [3.481, 0.656, 8.54], [5.691, 5.736, 11.63], [1.668, 5.991, 7.81], [7.887, 7.074, 11.028], [1.436, 3.488, 6.511], [1.229, 6.454, 14.185], [1.868, 0.454, 13.099], [7.749, 8.847, 9.07], [9.332, 2.588, 14.131], [5.043, 1.218, 10.559], [2.301, 7.24, 12.012], [9.06, 3.06, 6.857], [9.16, 4.525, 7.501], [2.323, 1.757, 8.727], [10.302, 4.067, 11.434], [4.314, 4.942, 11.962], [1.977, 6.174, 10.813], [2.502, 4.258, 5.498], [5.231, 5.897, 5.72], [8.748, 7.816, 9.835], [7.18, 2.577, 12.66], [0.892, 1.212, 9.249], [1.892, 6.64, 9.29], [6.322, 7.266, 11.552], [0.429, 2.826, 13.983], [6.396, 6.218, 6.864], [2.704, 6.735, 13.548], [6.425, 4.864, 7.801], [9.197, 1.808, 7.89], [6.214, 4.071, 17.064], [5.918, 7.503, 7.72], [6.14, 3.351, 7.224], [2.119, 2.193, 7.175], [5.834, 2.175, 8.294], [2.926, 2.678, 9.935], [3.899, 4.96, 6.147], [6.231, 7.938, 12.99], [10.445, 3.09, 5.916], [4.702, 3.563, 6.475], [4.21, 5.275, 17.92], [2.994, 1.248, 12.224], [0.556, 5.437, 11.075], [0.758, 3.223, 12.425], [3.256, 5.197, 10.777], [3.82, 2.125, 11.199], [4.561, 3.352, 11.942], [9.183, 0.677, 10.415], [7.493, 2.953, 6.342], [3.632, 5.411, 13.341], [8.977, 4.465, 12.299], [9.97, 8.648, 10.497], [3.448, 7.629, 14.639], [9.209, 6.753, 8.708], [0.376, 6.528, 6.89], [5.028, 0.92, 8.958], [8.795, 9.64, 12.627], [9.854, 1.72, 9.372], [5.696, 10.062, 8.458], [9.309, 6.097, 7.26], [1.32, 4.409, 7.871], [4.799, 4.707, 16.454], [7.383, 10.072, 22.684], [6.654, 0.762, 19.256], [2.13, 2.337, 24.45], [5.634, 3.708, 22.975], [3.229, 3.02, 18.549], [5.638, 8.772, 20.791], [3.885, 6.292, 24.077], [2.154, 8.581, 20.864], [2.133, 3.707, 22.977], [5.618, 9.699, 18.634], [9.132, 8.958, 22.977], [5.414, 3.301, 20.66], [5.636, 5.147, 24.501], [7.697, 1.898, 20.408], [0.213, 7.511, 20.325], [7.382, 7.546, 22.493], [0.385, 6.294, 24.077], [0.38, 7.546, 22.493], [9.133, 7.588, 24.45], [5.65, 6.187, 20.379], [2.27, 9.835, 19.112], [5.635, 10.397, 24.5], [9.243, 4.738, 19.099], [7.596, 7.587, 15.564], [9.654, 6.067, 15.39], [9.01, 6.218, 20.549], [2.13, 7.587, 24.452], [9.267, 3.495, 20.896], [2.132, 8.958, 22.979], [7.385, 6.293, 24.076], [3.878, 7.546, 22.494], [5.477, 6.01, 15.735], [0.383, 1.044, 24.075], [0.383, 10.071, 22.687], [0.411, 2.262, 20.392], [2.655, 5.988, 20.015], [10.361, 9.002, 15.298], [8.996, 4.373, 17.13], [0.379, 2.295, 22.491], [9.106, 8.683, 20.831], [7.539, 3.389, 19.149], [7.694, 5.61, 16.219], [5.91, 4.64, 19.085], [9.133, 10.396, 24.501], [3.877, 2.295, 22.491], [2.063, 4.861, 18.507], [0.385, 4.822, 22.688], [2.134, 10.396, 24.501], [2.143, 3.446, 20.909], [5.63, 2.338, 24.446], [0.348, 6.007, 18.954], [3.959, 7.362, 20.439], [2.136, 5.145, 24.502], [3.884, 1.044, 24.075], [9.13, 2.338, 24.446], [3.884, 4.822, 22.687], [5.631, 7.588, 24.449], [9.134, 3.709, 22.975], [3.827, 8.502, 18.763], [7.384, 1.045, 24.074], [3.882, 10.071, 22.687], [4.073, 0.628, 19.057], [7.449, 5.925, 18.533], [5.633, 8.959, 22.976], [3.649, 2.204, 20.326], [7.379, 2.298, 22.49], [0.474, 3.464, 18.796], [7.414, 7.453, 20.266], [9.134, 5.147, 24.501], [9.4, 1.029, 19.987], [7.384, 4.824, 22.685], [0.63, 8.75, 18.751], [2.566, 9.872, 14.004], [1.912, 0.89, 20.347], [5.55, 8.141, 15.11], [3.754, 1.52, 16.939], [6.725, 0.433, 13.432], [7.529, 4.497, 14.547], [7.196, 8.515, 18.602], [7.063, 3.624, 10.459], [0.868, 3.959, 15.016], [5.199, 10.0, 16.665], [2.162, 0.054, 17.189], [7.927, 2.232, 16.68], [1.652, 5.747, 16.698], [1.848, 8.893, 15.76], [9.191, 9.836, 17.592], [9.156, 7.885, 14.101]]}, "structure_after_r2SCAN": {"cell_angstrom": [10.5, 10.5, 30.0], "elements": "Si O O Si Si O O O O Si O O O Si O Si O Si O O O O Si O Si Si Si Si O O Si O O O Si Si Si Si O O O O Si O O O Si O O O O O O O O Si O O O O O O O O O Si O Si O Si O Si O O O Hf O O Hf O Hf Hf Hf O O Hf Hf O Hf O O O Hf O Hf O O O O O Hf Hf O O Hf O Hf O O O O O O Hf Hf O O Hf O O O O O Hf O Hf O O O Hf O Hf O O O Hf Hf O O Hf O O O O O O Ho Ho Tl O O Tl O O O Tl O Ho Tl Ho", "tags": "0111101011101010110111000111001100110100100001010011111111011110001000012122112121212112222112111121222122111121111221221211222222122112121121211111111111111111", "positions_angstrom": [[6.169, 8.598, 8.879], [0.684, 10.451, 12.021], [9.874, 3.213, 10.055], [9.744, 10.004, 11.43], [0.58, 5.48, 15.351], [3.147, 6.063, 7.12], [3.938, 3.271, 15.664], [7.966, 6.501, 6.377], [5.564, 8.05, 10.296], [8.159, 3.46, 13.341], [1.271, 1.471, 14.179], [3.481, 0.656, 8.54], [5.65, 5.718, 11.649], [1.668, 5.991, 7.81], [7.858, 7.048, 11.013], [1.436, 3.488, 6.511], [1.143, 6.443, 14.101], [1.843, 0.396, 13.078], [7.749, 8.847, 9.07], [9.331, 2.507, 14.008], [5.046, 1.207, 10.555], [2.313, 7.225, 11.979], [9.06, 3.06, 6.857], [9.16, 4.525, 7.501], [2.323, 1.757, 8.727], [10.305, 4.054, 11.387], [4.277, 4.902, 11.96], [1.982, 6.151, 10.799], [2.502, 4.258, 5.498], [5.231, 5.897, 5.72], [8.734, 7.806, 9.838], [7.207, 2.5, 12.508], [0.892, 1.212, 9.249], [1.892, 6.64, 9.29], [6.294, 7.241, 11.54], [0.422, 2.784, 13.891], [6.396, 6.218, 6.864], [2.641, 6.688, 13.515], [6.425, 4.864, 7.801], [9.197, 1.808, 7.89], [6.155, 3.899, 16.871], [5.918, 7.503, 7.72], [6.14, 3.351, 7.224], [2.119, 2.193, 7.175], [5.834, 2.175, 8.294], [2.933, 2.668, 9.935], [3.899, 4.96, 6.147], [6.205, 7.923, 12.97], [10.445, 3.09, 5.916], [4.702, 3.563, 6.475], [4.136, 5.061, 17.72], [2.991, 1.15, 12.185], [0.554, 5.43, 11.05], [0.768, 3.174, 12.334], [3.252, 5.162, 10.745], [3.808, 2.085, 11.204], [4.535, 3.313, 11.958], [9.166, 0.678, 10.398], [7.493, 2.953, 6.342], [3.532, 5.34, 13.313], [8.976, 4.432, 12.242], [9.953, 8.64, 10.495], [3.374, 7.552, 14.625], [9.209, 6.753, 8.708], [0.376, 6.528, 6.89], [5.028, 0.92, 8.958], [8.703, 9.617, 12.574], [9.854, 1.72, 9.372], [5.696, 10.062, 8.458], [9.309, 6.097, 7.26], [1.32, 4.409, 7.871], [4.742, 4.521, 16.253], [7.307, 9.858, 22.488], [6.55, 0.589, 19.112], [2.053, 2.122, 24.253], [5.557, 3.494, 22.778], [3.184, 2.802, 18.35], [5.56, 8.58, 20.595], [3.809, 6.077, 23.881], [2.076, 8.366, 20.665], [2.057, 3.492, 22.78], [5.54, 9.518, 18.492], [9.056, 8.744, 22.781], [5.351, 3.098, 20.463], [5.56, 4.932, 24.304], [7.613, 1.736, 20.218], [0.136, 7.332, 20.133], [7.305, 7.332, 22.296], [0.309, 6.079, 23.881], [0.304, 7.331, 22.296], [9.057, 7.374, 24.254], [5.589, 5.987, 20.182], [2.206, 9.633, 18.941], [5.559, 10.182, 24.304], [9.187, 4.542, 18.915], [7.5, 7.497, 15.495], [9.566, 6.033, 15.297], [8.923, 6.026, 20.344], [2.054, 7.372, 24.256], [9.2, 3.305, 20.698], [2.056, 8.743, 22.782], [7.309, 6.079, 23.88], [3.802, 7.331, 22.297], [5.402, 5.867, 15.585], [0.307, 0.83, 23.878], [0.307, 9.857, 22.49], [0.331, 2.057, 20.194], [2.662, 5.738, 19.836], [10.258, 8.957, 15.157], [8.954, 4.224, 16.934], [0.303, 2.08, 22.294], [9.029, 8.492, 20.623], [7.476, 3.205, 18.93], [7.625, 5.503, 16.113], [5.828, 4.436, 18.896], [9.057, 10.182, 24.304], [3.8, 2.08, 22.295], [2.01, 4.654, 18.336], [0.309, 4.608, 22.491], [2.058, 10.181, 24.305], [2.062, 3.242, 20.7], [5.554, 2.124, 24.25], [0.321, 5.781, 18.845], [3.896, 7.156, 20.25], [2.06, 4.931, 24.306], [3.807, 0.83, 23.879], [9.054, 2.124, 24.25], [3.807, 4.607, 22.491], [5.555, 7.373, 24.252], [9.057, 3.494, 22.778], [3.758, 8.3, 18.571], [7.308, 0.83, 23.877], [3.806, 9.856, 22.491], [3.988, 0.419, 18.893], [7.37, 5.742, 18.337], [5.556, 8.744, 22.78], [3.571, 2.002, 20.138], [7.302, 2.083, 22.294], [0.408, 3.25, 18.585], [7.337, 7.256, 20.068], [9.058, 4.932, 24.304], [9.303, 0.853, 19.784], [7.308, 4.609, 22.488], [0.584, 8.53, 18.525], [2.48, 9.788, 13.99], [1.83, 0.688, 20.166], [5.464, 8.038, 15.077], [3.694, 1.31, 16.759], [6.61, 0.402, 13.346], [7.474, 4.397, 14.421], [7.106, 8.327, 18.407], [7.047, 3.673, 10.429], [0.808, 3.948, 14.898], [5.122, 9.865, 16.514], [2.089, -0.102, 17.041], [7.897, 2.09, 16.461], [1.575, 5.699, 16.59], [1.711, 8.741, 15.692], [9.09, 9.709, 17.494], [9.005, 7.853, 14.036]]}, "notes_on_the_results": {"known_limit": "Where our DFT code holds a lanthanide's 4f shell in the core, it uses pslibrary's PAW files with an added f projector. That projector was set by agreement with VASP, so a repeat in VASP isn't wholly independent. "}, "run_times": ["melt and quench of 2 cells with the learned potential PET-MAD, 64 runs (160 atoms): 2,707 to 10,926 s each on 4 vCPUs (AMD EPYC, Intel Xeon).", "r²SCAN relaxation in our DFT code, 126 runs (160 atoms): 123 to 1,698 s each on 16 vCPUs (AMD EPYC, Intel Xeon).", "HSE06 single point in our DFT code, 4 runs (160 atoms): 469 to 783 s each on 16 vCPUs (AMD EPYC, Intel Xeon)."]}